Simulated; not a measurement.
{"formula": "La3Sc7Pt4", "space_group": "C2/m", "property": "electric field gradients and quadrupole couplings", "method": {"name": "r²SCAN", "program": "dft", "known_error": "These runs use's own PAW data, which differ from the ground state's."}, "notes": ["The gradients are for atoms at rest. Vzz is the tensor's principal value of largest size. A coupling is the size of eQVzz/h, for the isotope's tabulated quadrupole moment Q (Stone, IAEA, INDC(NDS)-0833, 2021). A site's number counts its element's sites in the structure's order.", "Spin–orbit coupling is left out, which can move the gradients at and beside Pt. In our tests it moved some heavy elements' by next to nothing, and Bi's in Bi₂Se₃ by over half."], "values": {"sites": {"La1": {"Vzz_1e21_V_per_m2": -5.18, "asymmetry": 0.67, "isotope": "139La", "quadrupole_coupling_size_MHz": 25.8, "highest_NQR_line_MHz": 5.26}, "La2": {"Vzz_1e21_V_per_m2": 6.31, "asymmetry": 0.28, "isotope": "139La", "quadrupole_coupling_size_MHz": 31.4, "highest_NQR_line_MHz": 6.69}, "Sc1": {"Vzz_1e21_V_per_m2": -5.77, "asymmetry": 0.1, "isotope": "45Sc", "quadrupole_coupling_size_MHz": 30.7, "highest_NQR_line_MHz": 6.57}, "Sc2": {"Vzz_1e21_V_per_m2": -1.9, "asymmetry": 0.74, "isotope": "45Sc", "quadrupole_coupling_size_MHz": 10.1, "highest_NQR_line_MHz": 2.04}, "Sc3": {"Vzz_1e21_V_per_m2": -1.57, "asymmetry": 0.56, "isotope": "45Sc", "quadrupole_coupling_size_MHz": 8.34, "highest_NQR_line_MHz": 1.73}, "Sc4": {"Vzz_1e21_V_per_m2": 4.07, "asymmetry": 0.17, "isotope": "45Sc", "quadrupole_coupling_size_MHz": 21.7, "highest_NQR_line_MHz": 4.63}, "Pt1": {"Vzz_1e21_V_per_m2": 16.5, "asymmetry": 0.39, "Vzz_axis": "at 40° to its shortest bond (to Sc)"}, "Pt2": {"Vzz_1e21_V_per_m2": 11.4, "asymmetry": 0.7, "Vzz_axis": "at 26° to its shortest bond (to Sc)"}}}, "structure": {"cell": {"a": 16.966, "b": 4.645, "c": 10.422, "beta": 126.66}, "sites": [["La", "2a", 0, 0, 0], ["La", "4i", 0.3114, 0, 0.3122], ["Sc", "2c", 0, 0, 0.5], ["Sc", "4i", 0.1652, 0, 0.4235], ["Sc", "4i", 0.3033, 0, 0.9629], ["Sc", "4i", 0.492, 0, 0.7079], ["Pt", "4i", 0.1089, 0, 0.8465], ["Pt", "4i", 0.3357, 0, 0.7211]], "relaxed_in": "r²SCAN", "starting_structure": "a calculated one from the Alexandria database"}, "ground_state": {"method": "r²SCAN", "program": "dft", "energy_above_hull_meV_per_atom": 80, "magnetic_order": "none"}, "notes_on_the_results": {"notes": ["By Löwdin's projections in the DFT code, Pt1's d orbitals hold 8.97 electrons, and dxy + dx²−y² − (dxz + dyz)/2 − dz² is −0.02, with z along the axis of Vzz; Pt2's d orbitals hold 9.00 electrons, and dxy + dx²−y² − (dxz + dyz)/2 − dz² is −0.01, with z along the axis of Vzz. These counts move charge from anions to cations, so they compare only between sites with like neighbours, and to about 0.03 electron. A positive imbalance makes Vzz more positive, but uneven p orbitals, which aren't counted, often outweigh it.", "The gradient at Pt1 and Pt2 is what is left of large parts that cancel.", "At La1, La2, Sc1, Sc2, Sc3 and Sc4, a coarser mesh of k-points may change the gradient by up to a quarter, or by 0.04 × 10²¹ V/m² where it is small.", "We haven't compared a gradient at Pt1 and Pt2 with measurement, so the known error doesn't cover it."]}, "run_times": {"this_property": ["r²SCAN single point with electric field gradients (14 atoms, 576 k-points): 84 s on 16 vCPUs (Intel Xeon).", "r²SCAN single point with electric field gradients on a coarser k-mesh as a check (14 atoms, 288 k-points): 98 s on 4 vCPUs (Intel Xeon).", "r²SCAN single point (14 atoms, 288 k-points): 17 s on 16 vCPUs (AMD EPYC).", "Together these used 33 vCPU-minutes."]}}